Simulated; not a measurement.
{"reaction": "As(OEt)3 + HF → AsF(OEt)2 + EtOH", "what": "Exchange of OEt in triethoxyarsine with HF, in the gas", "ligands": {"OEt": "ethoxo"}, "about": "Each species is calculated as one uncharged molecule in vacuum, in its lowest form found, whatever its form in a real solid, liquid or vapour. Molecules are chosen to fill series, and some have never been made.", "series": ["Exchange of OEt in M(OEt)3 with HF, in the gas", "Exchange of X in AsX3 with HF, in the gas", "Exchange of OEt in As(OEt)3 with a co-reactant, in the gas"], "method": {"program": "The DFT code, in Gaussian basis sets, with all electrons and scalar relativity (X2C).", "structures": "Shapes, conformers and spins were searched with the learned potential OrbMol-v2. The lowest few of each spin were then relaxed in PBE0-D3(BJ), which also gave the harmonic vibrations. That used x2c-TZVPPall on C and H, and the energies' basis on other atoms.", "energies": "Single points on those structures, each with a search for lower electronic states, in x2c-TZVPPall (quadruple zeta from K on) with added diffuse functions, and with no counterpoise correction. Open shells are unrestricted, and so is a singlet where that lowers it. Each species has the spin that is lowest in ωB97M-V, which is the main method. ωB97M(2) is a double hybrid.", "CCSD(T)": "On restricted Hartree–Fock orbitals, in x2c-TZVPPall, plus MP2's change on going to x2c-QZVPPall with added diffuse functions. Hf to Hg instead have cc-pwCVTZ-PP and cc-pwCVQZ-PP, with core potentials. The valence is correlated, with any shells just under it, and the rest is frozen. It isn't extrapolated to a complete basis.", "thermal_terms": "An ideal gas at 1 bar, of rigid rotors with PBE0-D3(BJ)'s unscaled harmonic vibrations. The entropy of modes under about 100 cm⁻¹ is damped by Grimme's formula. Only one conformer counts, so entropies and free energies of floppy molecules are rough. All the methods share these terms, and the spin–orbit shift.", "charges_and_bond_orders": "Intrinsic charges and spin populations come from the DFT code's own form of intrinsic atomic orbitals, and bond orders are Wiberg–Mayer indices in similar orbitals.", "spin_orbit_coupling": "Only degenerate radicals' first-order lowering is counted, from their PBE0 orbitals, or for a free atom from the DFT code's built-in PBE atom."}, "check_against_measurements": "This reaction counts as unchecked, as the check had too few cases like it. On 30 measured exchange enthalpies (nearly all the mean, per ligand, of replacing all of a centre's halides, methyls or hydrides with HF or water), ωB97M-V is off by a mean of 5 kJ/mol (11%), and passes the marks that were set beforehand.", "check_of_the_search": "Of 139 random reactions that were searched again, with 2.5 times the effort and other random starts, 0 of 263 species and 2 of 32 saddles came out over 4 kJ/mol lower. The largest fall in a barrier was 41 kJ/mol (13%). The reaction enthalpies moved by a mean of 0.1 kJ/mol (0.04%). That leaves out 1 whose repeat hadn't ended.", "products_less_reactants": {"enthalpy_at_298_K_kJ_per_mol": {"ωB97M-V": -31.1, "PBE0-D3(BJ)": -28.0, "r²SCAN-D4": -31.4, "ωB97M(2)": -26.5, "CCSD(T)": -19.8}, "agreement": "The 5 values agree on its sign. They span 12 kJ/mol, or 37% of ωB97M-V's.", "its_parts_kJ_per_mol": {"ωB97M-V electronic energy": -34.0, "spin–orbit shift": 0.0, "PBE0-D3(BJ) zero-point energy": 6.7, "heating to 298 K": -3.8}, "PBE0-D3(BJ)_entropy_at_298_K_J_per_mol_K": 32, "ωB97M-V_Gibbs_energy_at_1_bar_kJ_per_mol": {"298 K": -40, "500 K": -48, "700 K": -56}, "D3(BJ)_dispersion's_part_of_PBE0's_value_kJ_per_mol": 7.6}, "barrier": {"path": "One step, in the reactant's spin, in which one molecule of the co-reactant binds to the centre, and passes a hydrogen to the leaving ligand's donor atom. No other mechanism was searched, and one may be faster. Any complex of the two reactants isn't calculated here. Where a Lewis acid meets a base such as NH3 or H2O, the barrier from their complex can be higher by 100 kJ/mol or more.", "search": "It's the lowest found in 48 tries with the learned potential OrbMol-v2, refined in PBE0-D3(BJ). Only the potential's own saddle, which lies close by, was followed downhill to both sides.", "check_against_measurements": "This kind of step is unchecked, as the check had no such case. A check on 9 measured activation energies (of β-hydride elimination from alkyls of B, Al and Ga, and of the decay of SiH4, Si2H6 and GeH4) missed its marks, as only 5 gave a saddle in PBE0. With ωB97M-V added for such saddles, 9 of the same cases give one, and ωB97M-V is off by a mean of 10 kJ/mol (6.3%), and most on Si2H6, whose saddle lies under its products. Its changes between like molecules are 83% off, and too few are clear for a verdict.", "from_the_separate_reactants_to_the_saddle_without_tunnelling": {"enthalpy_at_298_K_kJ_per_mol": {"ωB97M-V": 42.5, "PBE0-D3(BJ)": 40.7, "r²SCAN-D4": 30.9, "ωB97M(2)": 50.0, "CCSD(T)": 57.6}, "agreement": "The 5 values agree on its sign. They span 27 kJ/mol, or 63% of ωB97M-V's.", "its_parts_kJ_per_mol": {"ωB97M-V electronic energy": 40.1, "spin–orbit shift": 0.0, "PBE0-D3(BJ) zero-point energy": 8.5, "heating to 298 K": -6.1}, "PBE0-D3(BJ)_entropy_at_298_K_J_per_mol_K": -158, "ωB97M-V_Gibbs_energy_at_1_bar_kJ_per_mol": {"298 K": 90, "500 K": 122, "700 K": 154}, "D3(BJ)_dispersion's_part_of_PBE0's_value_kJ_per_mol": -9.5}, "saddle_in_PBE0-D3(BJ)": {"imaginary_wavenumber_cm⁻¹": 180, "breaking": [{"bond": "F–H", "length_Å": 1.418, "order": 0.19}, {"bond": "As–O", "length_Å": 2.052, "order": 0.44}], "forming": [{"bond": "O–H", "length_Å": 1.031, "order": 0.61}, {"bond": "As–F", "length_Å": 2.091, "order": 0.31}], "moving_hydrogen's_intrinsic_charge_e": 0.41, "centre's_intrinsic_charge_e": 1.29, "atoms_Å": "As 0.000 0.000 0.000; C 0.836 3.516 -0.747; C 1.275 2.133 -1.174; O 0.178 1.254 -1.316; H 0.118 3.925 -1.460; H 0.368 3.490 0.239; H 1.693 4.191 -0.700; H 2.003 1.735 -0.450; H 1.788 2.179 -2.139; C -0.708 -1.370 -3.140; C -1.638 -0.635 -2.205; O -1.286 -0.835 -0.839; H -0.664 -2.430 -2.886; H -1.058 -1.277 -4.171; H 0.299 -0.953 -3.087; H -2.654 -1.029 -2.289; H -1.661 0.428 -2.444; C -3.024 2.821 1.363; C -2.343 1.857 0.427; O -1.161 1.329 1.047; H -3.339 2.323 2.281; H -2.358 3.644 1.626; H -3.912 3.237 0.882; H -2.998 1.028 0.152; H -2.009 2.349 -0.486; F -0.876 -0.827 1.709; H -1.337 0.513 1.651"}}, "rates": {"method": "Transition-state theory for this one path, with no tunnelling or recrossing, for a free precursor molecule in 100 Pa of the co-reactant. It's capped where the step or its reverse would outrun the collisions of hard spheres 5 Å across. Where the two bind by over about 90 kJ/mol, most of the precursor can be held as their complex, and reacts more slowly than this. It's the forward rate alone, in the high-pressure limit, so a small molecule at a reactor's pressure can be far slower, and a surface far faster. The rates aren't checked against measurements, and an error of 10 kJ/mol changes one 8-fold at 300 °C. The methods share their entropies, whose error can be tenfold too, and isn't in the spread.", "200 °C": {"log10_of_the_rate_per_s": {"ωB97M-V": -3.0, "PBE0-D3(BJ)": -2.7, "r²SCAN-D4": -1.7, "ωB97M(2)": -3.8, "CCSD(T)": -4.6}, "spread_across_methods_in_powers_of_ten": 2.9, "in_ωB97M-V": {"set_by": "the saddle", "ΔH_kJ_per_mol": 41, "log10_of_the_prefactor_of_exp(−ΔH/RT)_per_s": 1.6}}, "300 °C": {"log10_of_the_rate_per_s": {"ωB97M-V": -2.1, "PBE0-D3(BJ)": -1.9, "r²SCAN-D4": -1.0, "ωB97M(2)": -2.7, "CCSD(T)": -3.4}, "spread_across_methods_in_powers_of_ten": 2.4, "in_ωB97M-V": {"set_by": "the saddle", "ΔH_kJ_per_mol": 41, "log10_of_the_prefactor_of_exp(−ΔH/RT)_per_s": 1.6}}, "400 °C": {"log10_of_the_rate_per_s": {"ωB97M-V": -1.4, "PBE0-D3(BJ)": -1.3, "r²SCAN-D4": -0.5, "ωB97M(2)": -2.0, "CCSD(T)": -2.6}, "spread_across_methods_in_powers_of_ten": 2.1, "in_ωB97M-V": {"set_by": "the saddle", "ΔH_kJ_per_mol": 40, "log10_of_the_prefactor_of_exp(−ΔH/RT)_per_s": 1.7}}}, "species": [{"species": "As(OEt)3", "name": "triethoxyarsine", "formula": "C6H15AsO3", "spin": "singlet", "starts_relaxed": {"by the learned potential": 48, "by DFT, until clearly higher": 3}, "in_PBE0-D3(BJ)": {"bonds_to_the_centre": [{"ligand": "OEt", "count": 1, "distances_Å": {"As–O": 1.79}, "bond_order": 0.77, "relaxed_force_constant_N_per_m": 328, "ligand's_intrinsic_charge_e": -0.43}, {"ligand": "OEt", "count": 1, "distances_Å": {"As–O": 1.773}, "bond_order": 0.8, "relaxed_force_constant_N_per_m": 356, "ligand's_intrinsic_charge_e": -0.42}, {"ligand": "OEt", "count": 1, "distances_Å": {"As–O": 1.757}, "bond_order": 0.86, "relaxed_force_constant_N_per_m": 369, "ligand's_intrinsic_charge_e": -0.4}], "angles_degrees": {"O–As–O": [94, 97, 101]}, "centre's_charge_e": {"intrinsic": 1.24, "Bader": 1.8}, "dipole_moment_D": 1.46, "highest_filled_level_eV": -7.42, "orbital_gap_eV": 7.23, "zero_point_energy_kJ_per_mol": 556.2, "entropy_at_298_K_J_per_mol_K": 501, "strongest_harmonic_infrared_bands_[cm⁻¹,km/mol]": [[635, 116], [665, 108], [1078, 228], [1093, 245], [2992, 94]], "atoms_Å": "As 0.000 0.000 0.000; C 1.598 2.841 -2.347; C 1.202 2.234 -1.025; O 0.180 1.274 -1.243; H 1.990 2.077 -3.020; H 0.736 3.308 -2.825; H 2.368 3.603 -2.202; H 0.836 3.010 -0.342; H 2.076 1.769 -0.547; C -2.131 -2.335 -2.503; C -0.991 -1.431 -2.107; O -1.312 -0.819 -0.867; H -3.055 -1.763 -2.595; H -1.922 -2.811 -3.463; H -2.283 -3.114 -1.754; H -0.825 -0.659 -2.864; H -0.062 -2.011 -2.020; C -3.426 0.682 1.197; C -2.212 1.482 0.793; O -1.012 0.814 1.183; H -3.439 -0.275 0.675; H -3.422 0.494 2.272; H -4.338 1.228 0.946; H -2.209 1.664 -0.285; H -2.202 2.453 1.295"}}, {"species": "HF", "name": "hydrogen fluoride", "formula": "HF", "smiles": "F", "spin": "singlet"}, {"species": "AsF(OEt)2", "name": "diethoxyfluoroarsine", "formula": "C4H10AsFO2", "spin": "singlet", "starts_relaxed": {"by the learned potential": 32, "by DFT, until clearly higher": 3}, "in_PBE0-D3(BJ)": {"bonds_to_the_centre": [{"ligand": "F", "count": 1, "distances_Å": {"As–F": 1.759}, "bond_order": 0.64, "relaxed_force_constant_N_per_m": 349, "ligand's_intrinsic_charge_e": -0.56}, {"ligand": "OEt", "count": 1, "distances_Å": {"As–O": 1.738}, "bond_order": 0.91, "relaxed_force_constant_N_per_m": 409, "ligand's_intrinsic_charge_e": -0.37}, {"ligand": "OEt", "count": 1, "distances_Å": {"As–O": 1.769}, "bond_order": 0.82, "relaxed_force_constant_N_per_m": 362, "ligand's_intrinsic_charge_e": -0.41}], "angles_degrees": {"F–As–O": [96, 99], "O–As–O": [97]}, "centre's_charge_e": {"intrinsic": 1.33, "Bader": 1.88}, "dipole_moment_D": 1.75, "highest_filled_level_eV": -8.05, "orbital_gap_eV": 7.76, "zero_point_energy_kJ_per_mol": 377.2, "entropy_at_298_K_J_per_mol_K": 436, "strongest_harmonic_infrared_bands_[cm⁻¹,km/mol]": [[624, 122], [655, 89], [927, 88], [1077, 243], [1099, 134]], "atoms_Å": "As 0.000 0.000 0.000; F 0.851 -1.068 1.109; C 2.561 2.568 -0.693; C 2.133 1.717 0.476; O 0.715 1.515 0.462; H 3.633 2.771 -0.634; H 2.356 2.055 -1.633; H 2.031 3.521 -0.690; H 2.357 2.210 1.425; H 2.651 0.755 0.469; C 1.647 -1.549 -3.334; C 0.977 -1.606 -1.985; O 1.051 -0.317 -1.387; H 1.622 -2.530 -3.812; H 1.144 -0.833 -3.984; H 2.689 -1.244 -3.227; H 1.472 -2.336 -1.336; H -0.070 -1.919 -2.096"}}, {"species": "EtOH", "name": "ethanol", "formula": "C2H6O", "smiles": "CCO", "spin": "singlet"}], "run_times": ["search over shapes, conformers and spins, with the learned potential OrbMol-v2, 4 runs (2 to 25 atoms): 10 to 194 s each on 4 vCPUs (AMD EPYC).", "PBE0-D3(BJ) relaxations and vibrations, in the DFT code, 2 runs (18 to 25 atoms): 255 to 409 s each on 8 vCPUs (AMD EPYC).", "single points in four functionals, with PBE0's charges and bond orders, in the DFT code, 2 runs (18 to 25 atoms): 109 to 177 s each on 8 vCPUs (AMD EPYC).", "PBE0-D3(BJ) relaxations and vibrations, in the DFT code, 2 runs (2 to 9 atoms): 4 to 13 s each on 4 vCPUs (AMD EPYC).", "single points in four functionals, with PBE0's charges and bond orders, in the DFT code, 2 runs (2 to 9 atoms): 9 to 28 s each on 4 vCPUs (AMD EPYC).", "CCSD(T) in a triple-zeta basis, and MP2 in a quadruple-zeta one, in the DFT code, 2 runs (25 to 27 atoms): 29 to 42 s each on one H200.", "CCSD(T) in a triple-zeta basis, and MP2 in a quadruple-zeta one, in the DFT code (2 atoms): 3 s on 4 vCPUs (AMD EPYC).", "CCSD(T) in a triple-zeta basis, and MP2 in a quadruple-zeta one, in the DFT code (18 atoms): 410 s on 16 vCPUs (AMD EPYC).", "CCSD(T) in a triple-zeta basis, and MP2 in a quadruple-zeta one, in the DFT code (9 atoms): 7 s on 8 vCPUs (AMD EPYC).", "search for the saddle point, with the learned potential OrbMol-v2 (27 atoms): 1,401 s on 4 vCPUs (AMD EPYC).", "PBE0-D3(BJ) saddle search and vibrations, in the DFT code (27 atoms): 146 s on 16 vCPUs (AMD EPYC).", "single points in four functionals, with PBE0's charges and bond orders, in the DFT code (27 atoms): 114 s on 16 vCPUs (AMD EPYC)."]}